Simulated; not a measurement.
{"formula": "Ta2CoSi2", "space_group": "C2/m", "property": "magnetic ground state among collinear orders", "method": {"name": "r²SCAN", "program": "dft", "known_error": "On metals of V to Ni other than oxides and halides in our tests, it told rightly whether a magnet has a net moment or is an antiferromagnet in 82 of 96, made strong magnets' net moments 14% too large on average, and gave moments to 13 of 22 that have no magnetic order. Its competing phases and elements may have used one too. Put on one zero, their energies agreed within 0.13 meV per atom in nine of ten, but about one magnetic run in fifty ended in another state."}, "notes": ["The moments are spins alone, and a site's is that within a sphere whose radius is about 0.4 of its atom's shortest bond.", "A label such as Ta1 counts that element's sites, in the structure's order.", "The values with spin–orbit coupling rest on a further run, with no atom moved and the spins started along c. All the others leave it out.", "r²SCAN puts the magnetic metals Cr, Fe and Co too low in energy beside many of their compounds, so one that has been made can seem unstable, most of all where that element is among its competing phases.", "Plain r²SCAN's moments in the antiferromagnetic metals that we tested were about right where the measured ones are large, but 1 to 2 μB too high where those are about 2 μB or less. Plain r²SCAN also gives moments, small or large, to many metals that have no magnetic order."], "caution": "Some of these results are doubtful; see the notes after them.", "structure": {"cell": {"a": 9.585, "b": 3.675, "c": 9.029, "beta": 118.84}, "sites": [["Ta", "4i", 0.0152, 0, 0.1792], ["Ta", "4i", 0.1919, 0, 0.6027], ["Co", "4i", 0.286, 0, 0.1343], ["Si", "4i", 0.357, 0, 0.9322], ["Si", "4i", 0.4821, 0, 0.6195]], "relaxed_in": "r²SCAN", "starting_structure": "a calculated one from the Alexandria database"}, "values": {"magnetic_order": "antiferromagnetic", "kind_of_order_is_decided_in_this_method": true, "net_moment_μB_per_formula_unit": 0.0, "site_moments_μB": {"Ta1": [0.03, -0.03], "Co": [0.61, -0.61]}, "with_spin_orbit": {"sizes_of_spin_moments_μB": {"Co": 0.63}}, "without_it_on_the_same_k_points": {"sizes_of_spin_moments_μB": {"Co": 0.62}}, "list_of_orders": [{"order": "the ground state's order (spins opposed in none of the Co–Co pairs at 2.85 Å, all at 4.79 Å and all at 5.86 Å)", "energy_meV_per_magnetic_atom": -19.7}, {"order": "spins opposed in none of the Co–Co pairs at 2.85 Å, all at 4.79 Å and none at 5.86 Å", "energy_meV_per_magnetic_atom": -16.1}, {"order": "spins opposed in none of the Co–Co pairs at 2.85 Å, none at 4.79 Å and all at 5.86 Å", "energy_meV_per_magnetic_atom": -2.8}, {"order": "parallel spins", "energy_meV_per_magnetic_atom": 0}]}, "ground_state": {"method": "r²SCAN", "program": "dft", "energy_above_hull_meV_per_atom": 37}, "notes_on_the_results": {"notes": ["By their coarse meshes of k-points, the list's energies can be several meV off.", "Spins are parallel out to 3.67 Å, and opposed in all of the Co–Co pairs at 4.81 Å and in all at 5.13 Å. The spins form alternating (012) layers, 1.3 Å apart.", "This is the lowest state found from 13 collinear starts. The list's distances and energies, per Co, are from rougher runs with fewer k-points, on the structure relaxed from parallel spins. With the two compared states relaxed and with the full k-points, this state lies 19.7 meV per Co below parallel spins. The list leaves out further states, from +2.3 up."]}}